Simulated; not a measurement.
{"material": "amorphous SiO₂/largely crystalline HfO₂ with an oxide layer of 75% In and 25% Ho", "family": "dipole layers between amorphous silica and largely crystalline hafnia", "design": {"dopant": "Ho", "codopant": "In", "share": 75}, "added_cations_1e14_per_cm2": {"Ho": 1.81, "In": 5.44}, "method": "Learned potentials made this structure. NEP89 quenched the two films, and PET-MAD relaxed them, and then, with every mass set to 25 u, melted the middle of the stack at 5000 K, held it at 3200 K for 4.5 ps, cooled it to 1400 K in 9 ps and then to 100 K, and relaxed it. r²SCAN in our DFT code at 500 eV (PAW, Γ point, dipole correction) then relaxed it for up to 12 steps, towards 0.12 eV/Å. Atoms tagged 0 stayed where the potentials put them, and those tagged 2 moved as one body. The undoped stacks' and crystalline oxides' values were calculated beforehand in our DFT code, with the same PAW files. A threshold shift is the vacuum step of a blank, which is the same stack with a layer of HfO₂, less this stack's. The learned potential is poor for open 4f shells, so it melted Y in place of Ho, and only the DFT relaxation tells the two apart. There Ho is trivalent, with its 4f electrons held in the core, so their levels are left out of the gap.", "check_against_measurements": "This method missed its check: for six elements, differences between mean shifts were 0.32 V off, where 0.25 was allowed and predicting no change gives 0.44. That supports a large change's direction, and not its size. The other quantities are unchecked. No measured shift was compared for Ho. No measured shift was compared for In.", "limits": "There is no silicon channel, gate metal or fixed charge, and the layer was put at the interface by hand. The potentials have no explicit long-range electrostatics. PET-MAD's energies favour large dipoles more than r²SCAN's do, so it probably exaggerates differences between layers. The slab's free faces can set its gap. The melt's height is fixed by an assumed volume for each oxide, which the added thickness mostly repeats.", "note": "This is one small glass. Its step scatters from glass to glass by 0.6 to 1.2 V, depending on the layer, so only the mean of many is a prediction. A state's shares are as our DFT code divides it among the atoms, and another division would give other shares.", "caution": "Some of these results are doubtful; see the notes after them.", "zero_of_the_shifts": "The blank only adds HfO₂ to HfO₂, which should shift nothing, yet its vacuum step lies 0.26 ± 0.05 V from that of the stack with no layer, for an unknown cause. So the zero of these shifts is unsure by about that much, and those from the blank were mostly more negative than the measured ones. This layer's mean shift is negative from the blank and positive from the stack with no layer, so the calculation doesn't show which way it moves a threshold.", "threshold_shift_of_all_cells_V": {"mean": -0.193, "standard_error": 0.067, "cells": 126, "mean_from_the_stack_with_no_layer": 0.059}, "r2SCAN": {"vacuum_step_hafnia_less_silica_eV": -0.818, "slab_gap_eV": 3.358, "highest_filled_state_shares": {"Si": 0.0, "O": 0.95, "Hf": 0.05, "Ho": 0.0, "In": 0.0}, "lowest_empty_state_shares": {"Si": 0.04, "O": 0.57, "Hf": 0.04, "Ho": 0.03, "In": 0.32}, "threshold_shift_V": -0.71, "largest_force_left_eV_per_angstrom": 0.1, "dopants": {"Ho": {"effective_coordination_number": 4.65, "oxygen_bond_angstrom": 2.238, "share_of_its_oxygens_on_Si": 0.3, "share_of_its_oxygens_on_Hf": 0.5}, "In": {"effective_coordination_number": 5.02, "oxygen_bond_angstrom": 2.141, "share_of_its_oxygens_on_Si": 0.46, "share_of_its_oxygens_on_Hf": 0.54}}, "Si_O_Si_bridges": 42, "oxygens_on_one_Si": 13, "O_O_bonds": 0}, "structure_from_the_learned_potentials": {"cell_angstrom": [10.5, 10.5, 29.0], "elements": "Si O O O O O O O O O Si O Si O O Si Si Si O O O O Si O O O O O Si O O Si O O O Si Si O O O O O O O O Si O Si O O Si Si Si O Si Si Si Si O O Si O O Si O O O Si O O Si O O O Hf Hf Hf O O Hf Hf O O O O Hf O O O Hf O O Hf O O O Hf O O Hf Hf Hf O Hf O O O O Hf O Hf O O O Hf Hf O O O O Hf O Hf O Hf O O O O Hf O O O O O O O Hf O O O O Hf Hf O Ho O Ho In O O In O In O O O O O In O O In In", "tags": "10111111100010110000100100100100111111000100100010111111100011001100011121121111111122221112121212122121122122222111212221212212122211211121122211111111111111111111", "positions_angstrom": [[7.562, 4.67, 16.752], [1.604, 3.578, 8.632], [8.97, 1.634, 9.626], [10.32, 3.496, 10.667], [7.321, 5.695, 12.105], [8.104, 9.654, 9.769], [7.21, 0.18, 12.097], [5.233, 4.991, 10.726], [5.554, 9.368, 10.521], [5.848, 6.997, 8.995], [1.526, 3.075, 7.099], [8.261, 9.441, 5.368], [9.2, 2.383, 11.039], [1.726, 1.472, 7.034], [1.693, 5.21, 10.705], [2.122, 6.721, 10.907], [8.939, 3.014, 6.014], [4.393, 4.19, 7.041], [9.164, 0.213, 7.491], [5.529, 4.785, 5.983], [4.161, 1.076, 10.513], [5.599, 0.946, 6.197], [9.341, 0.075, 5.873], [9.152, 0.247, 15.583], [7.541, 5.536, 7.552], [2.897, 3.779, 6.436], [2.015, 0.472, 12.285], [0.413, 10.182, 5.612], [8.28, 0.438, 8.812], [2.276, 7.023, 12.547], [4.138, 5.215, 8.274], [7.196, 8.347, 6.0], [3.467, 8.305, 14.548], [7.594, 8.195, 11.812], [0.486, 10.185, 10.299], [0.47, 0.094, 11.89], [1.467, 9.177, 9.479], [5.551, 4.074, 13.236], [1.435, 9.415, 7.852], [3.192, 10.084, 5.963], [8.231, 4.339, 5.311], [9.744, 6.655, 12.19], [5.116, 2.912, 7.737], [6.744, 0.899, 8.526], [8.334, 6.69, 9.802], [7.1, 5.345, 5.993], [7.702, 2.66, 7.038], [7.386, 6.855, 8.496], [2.942, 9.422, 10.066], [7.171, 6.848, 5.312], [1.365, 3.714, 10.253], [4.706, 5.998, 9.554], [3.175, 1.502, 11.76], [7.857, 2.919, 11.714], [4.344, 10.13, 9.786], [8.349, 6.77, 11.451], [7.081, 9.48, 11.009], [1.708, 10.411, 6.595], [7.702, 8.119, 7.53], [9.097, 1.572, 5.222], [5.772, 5.35, 12.225], [4.927, 6.608, 12.857], [4.488, 10.1, 8.192], [6.295, 1.896, 7.335], [1.128, 7.687, 10.048], [10.333, 9.507, 12.903], [5.653, 8.899, 6.018], [4.717, 10.113, 6.583], [10.487, 3.394, 6.525], [2.37, 2.785, 11.159], [3.547, 6.938, 13.664], [3.582, 6.903, 10.239], [4.71, 6.012, 23.777], [3.677, 6.077, 19.867], [5.134, 6.009, 18.48], [6.148, 9.515, 22.251], [10.378, 2.579, 18.548], [8.95, 8.33, 17.599], [1.116, 7.535, 18.106], [7.788, 0.862, 19.661], [2.367, 7.738, 19.673], [6.436, 0.895, 18.018], [6.341, 2.559, 20.036], [6.364, 5.854, 20.123], [2.268, 6.014, 23.726], [0.898, 2.514, 22.245], [9.96, 9.514, 23.777], [5.034, 0.765, 21.96], [3.976, 4.34, 18.066], [4.95, 2.463, 18.296], [0.619, 6.349, 15.82], [10.282, 7.764, 21.963], [5.171, 9.482, 18.31], [5.035, 7.763, 21.964], [1.236, 9.486, 20.152], [10.284, 4.265, 21.961], [10.181, 9.894, 17.147], [2.268, 2.514, 23.719], [5.709, 9.369, 16.278], [8.814, 4.262, 23.354], [6.151, 2.514, 22.256], [7.84, 4.357, 19.723], [9.96, 6.013, 23.777], [8.03, 8.025, 19.588], [3.68, 9.432, 19.7], [5.034, 4.263, 21.963], [2.309, 0.762, 21.764], [8.918, 6.15, 19.383], [0.899, 6.015, 22.251], [2.268, 9.518, 23.724], [3.562, 4.262, 23.352], [7.519, 2.517, 23.733], [7.562, 4.259, 21.77], [6.566, 4.267, 18.097], [2.464, 4.359, 19.636], [10.283, 5.996, 17.652], [7.561, 0.769, 21.77], [3.539, 2.402, 19.675], [7.561, 7.764, 21.769], [4.709, 9.513, 23.775], [3.562, 0.762, 23.349], [8.962, 2.615, 20.001], [6.148, 6.013, 22.253], [8.369, 8.18, 14.561], [3.563, 7.762, 23.353], [7.518, 9.517, 23.724], [6.426, 9.605, 20.003], [2.312, 4.265, 21.765], [8.974, 9.738, 19.758], [8.813, 7.763, 23.353], [9.962, 2.512, 23.774], [10.282, 0.763, 21.959], [7.418, 3.482, 15.672], [1.133, 2.536, 20.116], [4.709, 2.511, 23.778], [8.51, 5.979, 16.469], [1.008, 0.84, 18.063], [2.423, 0.594, 19.565], [7.519, 6.015, 23.726], [8.989, 1.175, 17.899], [1.2, 5.973, 20.18], [2.311, 7.763, 21.769], [0.899, 9.514, 22.249], [8.814, 0.763, 23.354], [3.906, 0.597, 17.784], [10.416, 7.532, 14.027], [8.966, 4.043, 17.793], [4.541, 0.408, 15.267], [7.627, 1.511, 16.273], [6.078, 5.732, 16.29], [6.454, 7.706, 18.262], [6.314, 2.093, 12.751], [0.902, 9.129, 15.826], [2.331, 7.591, 16.27], [3.358, 5.748, 14.785], [3.86, 7.658, 17.808], [6.602, 0.903, 14.519], [4.751, 2.488, 16.13], [1.004, 4.315, 18.13], [8.39, 10.08, 13.746], [4.216, 1.573, 13.04], [9.952, 1.35, 12.081], [4.852, 4.35, 15.236], [7.237, 7.758, 16.209]]}, "structure_after_r2SCAN": {"cell_angstrom": [10.5, 10.5, 29.0], "elements": "Si O O O O O O O O O Si O Si O O Si Si Si O O O O Si O O O O O Si O O Si O O O Si Si O O O O O O O O Si O Si O O Si Si Si O Si Si Si Si O O Si O O Si O O O Si O O Si O O O Hf Hf Hf O O Hf Hf O O O O Hf O O O Hf O O Hf O O O Hf O O Hf Hf Hf O Hf O O O O Hf O Hf O O O Hf Hf O O O O Hf O Hf O Hf O O O O Hf O O O O O O O Hf O O O O Hf Hf O Ho O Ho In O O In O In O O O O O In O O In In", "tags": "10111111100010110000100100100100111111000100100010111111100011001100011121121111111122221112121212122121122122222111212221212212122211211121122211111111111111111111", "positions_angstrom": [[7.707, 4.967, 16.402], [1.604, 3.578, 8.632], [8.966, 1.654, 9.599], [10.36, 3.502, 10.657], [7.32, 5.74, 12.062], [8.106, 9.635, 9.726], [7.195, 0.286, 11.934], [5.194, 5.038, 10.697], [5.516, 9.38, 10.51], [5.848, 6.997, 8.995], [1.526, 3.075, 7.099], [8.261, 9.441, 5.368], [9.197, 2.437, 10.986], [1.726, 1.472, 7.034], [1.621, 5.314, 10.643], [2.083, 6.816, 10.831], [8.939, 3.014, 6.014], [4.393, 4.19, 7.041], [9.164, 0.213, 7.491], [5.529, 4.785, 5.983], [4.158, 1.144, 10.424], [5.599, 0.946, 6.197], [9.341, 0.075, 5.873], [9.341, 0.593, 15.253], [7.541, 5.536, 7.552], [2.897, 3.779, 6.436], [2.022, 0.648, 12.199], [0.413, 10.182, 5.612], [8.28, 0.438, 8.812], [2.29, 7.175, 12.438], [4.138, 5.215, 8.274], [7.196, 8.347, 6.0], [3.575, 8.642, 14.255], [7.563, 8.221, 11.742], [0.515, 10.356, 10.195], [0.515, 0.198, 11.795], [1.454, 9.255, 9.464], [5.486, 4.229, 13.178], [1.435, 9.415, 7.852], [3.192, 10.084, 5.963], [8.231, 4.339, 5.311], [9.752, 6.692, 12.12], [5.116, 2.912, 7.737], [6.744, 0.899, 8.526], [8.358, 6.69, 9.769], [7.1, 5.345, 5.993], [7.702, 2.66, 7.038], [7.386, 6.855, 8.496], [2.919, 9.472, 10.088], [7.171, 6.848, 5.312], [1.38, 3.796, 10.23], [4.679, 6.033, 9.526], [3.211, 1.63, 11.674], [7.874, 3.035, 11.626], [4.326, 10.161, 9.778], [8.349, 6.812, 11.41], [7.055, 9.508, 10.955], [1.708, 10.411, 6.595], [7.702, 8.119, 7.53], [9.097, 1.572, 5.222], [5.759, 5.47, 12.162], [4.963, 6.8, 12.682], [4.488, 10.1, 8.192], [6.295, 1.896, 7.335], [1.065, 7.784, 10.013], [10.424, 9.538, 12.711], [5.653, 8.899, 6.018], [4.717, 10.113, 6.583], [10.487, 3.394, 6.525], [2.462, 2.954, 11.118], [3.612, 7.224, 13.476], [3.527, 6.959, 10.122], [4.831, 6.292, 23.409], [3.785, 6.316, 19.522], [5.261, 6.28, 18.162], [6.27, 9.795, 21.882], [10.514, 2.828, 18.198], [8.917, 8.773, 17.28], [1.145, 7.911, 17.793], [7.936, 1.132, 19.323], [2.474, 8.022, 19.312], [6.562, 1.144, 17.68], [6.48, 2.836, 19.676], [6.472, 6.074, 19.773], [2.39, 6.294, 23.357], [1.02, 2.794, 21.877], [10.082, 9.794, 23.408], [5.155, 1.045, 21.591], [4.12, 4.605, 17.653], [5.114, 2.709, 17.974], [0.765, 6.536, 15.609], [10.404, 8.044, 21.594], [5.29, 9.739, 18.013], [5.156, 8.043, 21.595], [1.363, 9.773, 19.783], [10.406, 4.545, 21.593], [10.305, 10.162, 16.806], [2.39, 2.794, 23.35], [5.772, 9.572, 16.002], [8.936, 4.542, 22.986], [6.273, 2.794, 21.887], [7.986, 4.629, 19.372], [10.082, 6.293, 23.408], [8.17, 8.343, 19.252], [3.808, 9.703, 19.396], [5.156, 4.542, 21.594], [2.431, 1.041, 21.395], [9.029, 6.453, 19.059], [1.021, 6.295, 21.882], [2.39, 9.797, 23.355], [3.683, 4.541, 22.983], [7.641, 2.796, 23.364], [7.684, 4.539, 21.402], [6.722, 4.522, 17.739], [2.61, 4.605, 19.27], [10.465, 6.194, 17.424], [7.683, 1.049, 21.402], [3.676, 2.688, 19.316], [7.682, 8.043, 21.401], [4.831, 9.793, 23.406], [3.684, 1.042, 22.98], [9.103, 2.883, 19.666], [6.27, 6.292, 21.884], [8.447, 8.444, 14.324], [3.685, 8.042, 22.984], [7.64, 9.797, 23.355], [6.573, 9.887, 19.658], [2.433, 4.545, 21.396], [9.134, 10.035, 19.507], [8.935, 8.043, 22.984], [10.084, 2.792, 23.406], [10.404, 1.043, 21.59], [7.653, 3.774, 15.328], [1.271, 2.796, 19.753], [4.831, 2.791, 23.409], [8.658, 6.292, 16.228], [1.139, 1.102, 17.699], [2.549, 0.864, 19.211], [7.641, 6.295, 23.357], [9.113, 1.438, 17.577], [1.288, 6.226, 19.752], [2.433, 8.043, 21.4], [1.02, 9.794, 21.881], [8.936, 1.043, 22.985], [4.014, 0.838, 17.452], [10.411, 7.658, 13.893], [9.136, 4.324, 17.488], [4.633, 0.62, 15.057], [7.776, 1.823, 15.957], [6.215, 6.005, 15.962], [6.533, 7.958, 17.986], [6.304, 2.275, 12.626], [0.949, 9.318, 15.466], [2.426, 7.873, 15.972], [3.416, 6.118, 14.683], [3.929, 7.924, 17.521], [6.687, 1.097, 14.329], [4.925, 2.716, 15.859], [1.19, 4.52, 17.753], [8.517, 10.333, 13.509], [4.253, 1.698, 12.934], [9.899, 1.379, 12.059], [4.803, 4.636, 15.157], [7.3, 8.025, 15.93]]}, "notes_on_the_results": {"known_limit": "Where our DFT code holds a lanthanide's 4f shell in the core, it uses pslibrary's PAW files with an added f projector. That projector was set by agreement with VASP, so a repeat in VASP isn't wholly independent. "}, "run_times": ["melt and quench of 2 cells with the learned potential PET-MAD, 64 runs (164 atoms): 1,989 to 6,169 s each on 4 vCPUs (AMD EPYC, Intel Xeon).", "r²SCAN relaxation in our DFT code, 128 runs (164 atoms): 141 to 1,187 s each on 16 vCPUs (AMD EPYC, Intel Xeon).", "HSE06 single point in our DFT code, 4 runs (164 atoms): 423 to 1,317 s each on 16 vCPUs (AMD EPYC, Intel Xeon)."]}